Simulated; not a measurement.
{"formula": "Mg2MnTaN4", "space_group": "P2/m", "property": "band gap", "method": {"name": "HSE06, without phonons or spin–orbit coupling", "program": "dft", "known_error": "In our tests HSE06 left no gap in two magnets that are measured to have one of about 1 eV or more."}, "notes": ["The calculation keeps the crystal's symmetry, so it could miss a gap that needs orbitals or charges to order, or atoms to pair.", "The remaining notes are on the crystal's structure and ground state.", "r²SCAN can give a metal moments that are too large, or that the real one lacks, and can choose the wrong order."], "caution": "The crystal's structure or ground state is in some doubt; see the notes after the results.", "values": {"band_gap_eV": 0.0}, "structure": {"cell": {"a": 5.205, "b": 3.095, "c": 5.287, "beta": 107.7}, "sites": [["Mg", "1a", 0, 0, 0], ["Mg", "1e", 0.5, 0.5, 0], ["Mn", "1f", 0, 0.5, 0.5], ["Ta", "1g", 0.5, 0, 0.5], ["N", "2m", 0.2537, 0, 0.7401], ["N", "2n", 0.2539, 0.5, 0.273]], "relaxed_in": "r²SCAN", "starting_structure": "a calculated one from the Alexandria database"}, "ground_state": {"method": "r²SCAN", "program": "dft", "energy_above_hull_meV_per_atom": 64, "band_gap_eV": 0.0, "band_gap_with_spin_orbit_eV": 0.0, "magnetic_order": "ferromagnetic"}, "notes_on_the_results": {"notes": ["It isn't counted as a half-metal in HSE06: the minority spin has a gap of 1.27 eV, but the Fermi level lies at or beyond its upper edge.", "The remaining notes are on the crystal's structure and ground state.", "Without a U, r²SCAN may turn an insulating nitride with moments into a metal: in our tests HSE06 opened a gap of over 0.3 eV in 12 of 40 such metals."]}, "run_times": {"this_property": ["HSE06 single point with band energies, 2 runs (8 atoms, 180 k-points, bands at 10 k-points, spin-polarised): 4.2 to 4.3 min each on 16 vCPUs (AMD EPYC).", "PBEsol+U single point, 2 runs (8 atoms, 45 k-points, spin-polarised): 7 s each on 4 vCPUs (AMD EPYC).", "PBEsol+U search for the lowest filling of the orbitals (8 atoms, 45 k-points, spin-polarised, light settings): 16 s on 4 vCPUs (AMD EPYC).", "Together these used 2.3 vCPU-hours."]}}